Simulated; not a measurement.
{"step": "NH* → H* + N*", "face": "C54-TiSi₂(111)", "about": "Part of a network of reactions for the thermal atomic layer deposition of TiSi2 on itself. The slab was cut from the crystal at rev-vdW-DF2's lattice (a = 4.805, b = 8.267, c = 8.541 Å), and is 6.9 Å thick, with its lowest 42% of atoms held and Si outermost. In rev-vdW-DF2 it had the lowest surface energy of 26 endings of 9 low-index faces that aren't polar, each in its smallest cell, at chemical potentials midway between those of the film's equilibria with its two neighbouring solids. In rev-vdW-DF2's tests of this slab with Cl, CO and an adatom, a finer k-mesh than the energies' moved an energy of adsorption by up to 0.01 eV (1.1%), a wider cell (where the site was the same) by 0.006 eV (0.5%), and more held layers by 0.04 eV (3.5%), where the percentages are of those energies' mean size. The film is taken to be this form of the crystal, though it may grow in another, or be amorphous.", "method": "Plane-wave PAW DFT in our DFT code. rev-vdW-DF2 made the structures and vibrations, from starts that learned potentials proposed, and r²SCAN+rVV10, optB88-vdW and RPBE are single points on those structures. optB88-vdW is close kin to rev-vdW-DF2, so their agreement shows little, and RPBE has no dispersion, so it binds large fragments too weakly. A star marks what is adsorbed. Each fragment is alone in its cell on a clean face, where a film that grows is crowded and rough. Energies are electronic, with no zero-point energy unless they say so. The slab is Ti24Si48, with its lowest 30 atoms held, in a cell of 1.36 nm² by 22.5 Å, with a dipole correction. Its k-mesh is 2×2 shifted for structures and 3×3 for energies, which are extrapolated from a Gaussian smearing of 0.2 eV. Each energy had a search for lower electronic states. rev-vdW-DF2's also tested for a magnet, and the other methods have spin only where it found one. Wavenumbers are with the slab held still, so by the reduced mass the stretch of a bond to one of its atoms is too low, by up to about half where that atom is much the lighter. Reactants and products are each at their lowest found, and apart, from runs that aren't among those timed here. Atoms count as bonded within 1.22 times the sum of their covalent radii plus 0.1 Å, and hollows of different stacking aren't told apart.", "search": "The learned potential PET-MAD began 18 scans and 40 guesses with the bonds half made, and refined the lowest, which it also tried at 24 other places. Another learned potential climbed from 32 copies of the lowest tops. DFT tried 3 of the lowest paths, and a lower one may exist. Moves between sites and conformers are taken to be faster than the step. One calculator jumped between all these structures, which is the likely cause of any warning on its trajectory's energy.", "known_errors": ["Against 15 barriers of small molecules on Ru, Rh, Ir and NiAl, derived from measurements (three are those of functionals that match molecular beams, one of them RPBE), the mean absolute error was 0.41 eV (46% of the mean size) in rev-vdW-DF2, 0.50 (55%) in r²SCAN+rVV10, 0.35 (39%) in optB88-vdW and 0.16 (18%) in RPBE. On average rev-vdW-DF2 put the 7 from the gas 0.56 eV (77%) too low, the 5 splittings on the surface 0.29 eV (31%) too low and the 3 recombinations 0.28 eV (22%) too high. In rev-vdW-DF2, 29 differences between them of over 0.2 eV (0.87 on average) were 58% off, and 86% had the right sign. So rev-vdW-DF2 missed our pass mark (0.2 eV and 25%, with differences under 50% off and 85% right in sign). RPBE met it. Trends between faces are barely tested. No measured case had a halogen, a precursor or a large ligand, or was on Mo or a silicide.", "A random 162 steps were searched again on PET-MAD alone, about three times as hard and from another seed. In rev-vdW-DF2 its top was over 0.1 eV lower (about 14% of a typical barrier) in 24, and that much higher in 11. Only 10 of the lower ones were converged saddles that lead to the products, and those were at most 0.5 eV lower.", "As a test of the program alone, VASP made r²SCAN+rVV10 single points on the same structures for 1099 steps of smaller fragments without spin. Its barriers differed from our DFT code's by a mean 0.004 eV (0.6% of their mean size), and by at most 0.03."], "outcome": "The top is a saddle that was converged on DFT's forces, with a negative curvature along its mode. DFT relaxations from its two sides gave the structures before and after it. Those could stop at 0.05 eV/Å, so either may be a shelf and no true minimum.", "top_above_the_reactants_eV": {"rev-vdW-DF2": 1.15, "r²SCAN+rVV10": 1.33, "optB88-vdW": 1.21, "RPBE": 1.27, "range": "0.18 eV, 15% of their mean size (0.18 eV without RPBE)"}, "reaction_energy_eV": {"rev-vdW-DF2": -0.17, "r²SCAN+rVV10": -0.13, "optB88-vdW": -0.2, "RPBE": -0.04, "range": "0.16 eV, 119% of their mean size (0.07 eV without RPBE)", "signs": "agree"}, "rates": {"about": "By transition-state theory, at kT/h over the highest in free energy of the top and the two sides, with no tunnelling, diffusion or count of equivalent paths. Where two fragments meet, a constant is per site, and is to be multiplied by both coverages. The adsorbate's atoms vibrate harmonically on a rigid slab, with imaginary modes and those under 50 cm⁻¹ raised to that, which understates the entropy of what is loosely bound.", "°C": [200, 300, 400], "forward": {"rev-vdW-DF2_zero_point_change_to_the_top_eV": -0.2, "rev-vdW-DF2_prefactor_over_the_top_at_300_°C_per_s": "1.2e+13", "log10_rate_constant_per_s": {"rev-vdW-DF2": [2.8, 4.7, 6.0], "r²SCAN+rVV10": [1.0, 3.2, 4.7], "optB88-vdW": [2.3, 4.2, 5.6], "RPBE": [1.6, 3.6, 5.1], "range": [1.8, 1.5, 1.3], "range_without_RPBE": [1.8, 1.5, 1.3]}}, "backward": {"rev-vdW-DF2_zero_point_change_to_the_top_eV": -0.08, "rev-vdW-DF2_prefactor_over_the_top_at_300_°C_per_s": "1.1e+13", "log10_rate_constant_per_s": {"rev-vdW-DF2": [-0.2, 2.1, 3.8], "r²SCAN+rVV10": [-1.7, 0.9, 2.8], "optB88-vdW": [-1.2, 1.4, 3.2], "RPBE": [-0.2, 2.2, 3.8], "range": [1.5, 1.3, 1.0], "range_without_RPBE": [1.5, 1.2, 1.0]}}}, "in_rev-vdW-DF2": {"apart": {"NH*": "N to 2 Si and 1 Ti", "H*": "H to 1 Si and 1 Ti", "N*": "N to 2 Si and 2 Ti"}, "along_the_path": {"before": {"eV_against_the_top_on_the_structures_mesh": -0.97, "parting_N1–H2_Å": 1.03, "bonded": "N to 2 Si and 2 Ti"}, "top": {"eV_against_the_top_on_the_structures_mesh": 0.0, "parting_N1–H2_Å": 1.4, "bonded": "N to 2 Si and 2 Ti; H to 1 Ti"}, "after": {"eV_against_the_top_on_the_structures_mesh": -1.24, "parting_N1–H2_Å": 3.08, "bonded": "N to 2 Si and 2 Ti; H to 1 Si and 1 Ti"}}, "at_the_top": {"bonds_to_the_slab_Å": {"N1–Si(s)": [1.8, 1.81], "N1–Ti(s)": [2.22, 2.33], "H2–Ti(s)": [1.98]}, "bader_charge_e": -1.89, "bader_charges_e": {"N1": -1.92, "H2": 0.03}, "work_function_eV": {"clean": 4.68, "with_it": 4.67}, "d_band_centre_of_the_bonded_atoms_when_clean_eV": 1.08, "largest_move_of_a_slab_atom_Å": 0.52, "wavenumbers_cm-1": "1379i 324 390 628 715 1064", "structure_Å": "N1 0.00 0.00 0.05; H2 1.40 0.02 -0.06; Ti(s) 0.91 0.64 -1.87; Ti(s) -2.06 -0.11 -1.04; Si(s) -0.12 -1.68 -0.60; Si(s) -0.57 1.72 0.21"}}, "run_times": ["a search for a fragment's poses with the learned potential PET-MAD (74 atoms): 111 s on 16 vCPUs (AMD EPYC).", "a search for a step's saddles with the learned potential PET-MAD (74 atoms): 769 s on 16 vCPUs (AMD EPYC).", "rev-vdW-DF2 search for a saddle and its ends in our DFT code, with the learned potential PET-MAD choosing the steps (74 atoms): 719 s on 16 vCPUs (AMD EPYC).", "rev-vdW-DF2 relaxation of a slab in our DFT code (72 atoms): 25 s on 16 vCPUs (AMD EPYC).", "rev-vdW-DF2 single point on a slab in our DFT code, with a search for lower electronic states, 3 runs (72 to 74 atoms): 15 to 231 s each on 16 vCPUs (AMD EPYC).", "r²SCAN+rVV10 single point on a slab in our DFT code, with a search for lower electronic states, 2 runs (72 to 74 atoms): 68 to 95 s each on 16 vCPUs (AMD EPYC).", "optB88-vdW single point on a slab in our DFT code, with a search for lower electronic states, 2 runs (72 to 74 atoms): 23 to 46 s each on 16 vCPUs (AMD EPYC).", "RPBE single point on a slab in our DFT code, with a search for lower electronic states, 2 runs (72 to 74 atoms): 31 to 35 s each on 16 vCPUs (AMD EPYC).", "searches for saddles and their ends with a learned potential, and not DFT (74 atoms): 13 s on one shared H100.", "rev-vdW-DF2 force constants of an adsorbate by finite differences in our DFT code (74 atoms): 137 s on 16 vCPUs (AMD EPYC)."]}